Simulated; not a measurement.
{"formula": "LaZnIn3", "space_group": "I-4m2", "property": "electric field gradients and quadrupole couplings", "method": {"name": "r²SCAN", "program": "dft", "known_error": "In our tests on 74 crystals, 83 quadrupole couplings of various elements lay typically 10% from the measured ones, and within 25% four times in five, though small ones can be far off."}, "notes": ["The gradients are for atoms at rest. Vzz is the tensor's principal value of largest size. A coupling is the size of eQVzz/h, for the isotope's tabulated quadrupole moment Q (Stone, IAEA, INDC(NDS)-0833, 2021). A site's number counts its element's sites in the structure's order.", "Spin–orbit coupling is left out, which can move the gradients at and beside In. In our tests it moved some heavy elements' by next to nothing, and Bi's in Bi₂Se₃ by over half."], "caution": "Some of these results are doubtful; see the notes after them.", "structure": {"cell": {"a": 4.661, "c": 11.706}, "sites": [["La", "2a", 0, 0, 0], ["Zn", "2c", 0, 0.5, 0.25], ["In", "2d", 0, 0.5, 0.75], ["In", "4e", 0, 0, 0.3833]], "relaxed_in": "r²SCAN", "starting_structure": "a guess, made by putting other elements into a known structure and scaling its cell"}, "values": {"sites": {"La": {"Vzz_1e21_V_per_m2": 4.64, "asymmetry": 0.0, "isotope": "139La", "quadrupole_coupling_size_MHz": 23.1, "highest_NQR_line_MHz": 4.95}, "Zn": {"Vzz_1e21_V_per_m2": -3.69, "asymmetry": 0.0, "isotope": "67Zn", "quadrupole_coupling_size_MHz": 10.9, "highest_NQR_line_MHz": 3.27}, "In1": {"Vzz_1e21_V_per_m2": -8.02, "asymmetry": 0.0, "Vzz_axis": "along c", "isotope": "115In", "quadrupole_coupling_size_MHz": 150, "highest_NQR_line_MHz": 25.0}, "In2": {"Vzz_1e21_V_per_m2": 1.58, "asymmetry": 0.77, "Vzz_axis": "along c (towards a neighbouring In)", "isotope": "115In", "quadrupole_coupling_size_MHz": 29.4, "highest_NQR_line_MHz": 4.66}}}, "ground_state": {"method": "r²SCAN", "program": "dft", "energy_above_hull_meV_per_atom": 102, "magnetic_order": "none"}, "notes_on_the_results": {"notes": ["By Löwdin's projections, In1's p orbital along the axis of Vzz holds 0.80 electrons, and the two across it 0.76 each on average; In2's p orbital along the axis of Vzz holds 0.79 electrons, and the two across it 0.88 each on average. These counts move charge from anions to cations, so they compare only between sites with like neighbours, and to about 0.03 electron. In our tests an imbalance of under 0.2 electron followed the gradient poorly.", "At La and Zn, a coarser mesh of k-points may change the gradient by up to a quarter, or by 0.04 × 10²¹ V/m² where it is small."]}, "run_times": {"this_property": ["r²SCAN single point with electric field gradients, 2 runs (5 atoms): 27 s (1,600 k-points) and 42 s (3,087 k-points) on 4 vCPUs (Intel Xeon).", "r²SCAN single point (5 atoms, 864 k-points): 23 s on 4 vCPUs (AMD EPYC).", "Together these used 6.1 vCPU-minutes."]}}